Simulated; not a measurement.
{"fragment": "(CH3)3CNH", "formula": "C4H10N", "face": "Al₃Ta(110)", "about": "Part of a network of reactions for the thermal atomic layer deposition of Al3Ta on itself. The slab was cut from the crystal at rev-vdW-DF2's lattice (a = 3.846, c = 8.550 Å), and is 8.1 Å thick, with its lowest 57% of atoms held and Al outermost. In rev-vdW-DF2 it had the lowest surface energy of 23 endings of 9 low-index faces that aren't polar, each in its smallest cell, at chemical potentials midway between those of the film's equilibria with its two neighbouring solids. In rev-vdW-DF2's tests of this slab with Cl, CO and an adatom, a finer k-mesh than the energies' moved an energy of adsorption by up to 0.01 eV (0.7%), a wider cell (where the site was the same) by 0.01 eV (0.6%), and more held layers by 0.04 eV (2.3%), where the percentages are of those energies' mean size.", "method": "Plane-wave PAW DFT. rev-vdW-DF2 made the structures and vibrations, from starts that learned potentials proposed, and r²SCAN+rVV10, optB88-vdW and RPBE are single points on those structures. optB88-vdW is close kin to rev-vdW-DF2, so their agreement shows little, and RPBE has no dispersion, so it binds large fragments too weakly. A star marks what is adsorbed. Each fragment is alone in its cell on a clean face, where a film that grows is crowded and rough. Energies are electronic, with no zero-point energy unless they say so. The slab is Al66Ta18, with its lowest 48 atoms held, in a cell of 1.40 nm² by 25 Å, with a dipole correction. Its k-mesh is 2×2 shifted for structures and 3×3 for energies, which are extrapolated from a Gaussian smearing of 0.2 eV. Each energy had a search for lower electronic states. rev-vdW-DF2's also tested for a magnet, and the other methods have spin only where it found one. Free molecules and solids were relaxed in rev-vdW-DF2 too, in cells and meshes of their own, and each method has one cutoff for them and the slab. Atoms count as bonded within 1.22 times the sum of their covalent radii plus 0.1 Å, and hollows of different stacking aren't told apart. Wavenumbers are with the slab held still, so by the reduced mass the stretch of a bond to one of its atoms is too low, by up to about half where that atom is much the lighter.", "search": "The learned potential PET-MAD relaxed 112 starts, which were made by docking it at random sites. It then tried 96 changes to the lowest. Another learned potential relaxed 144 more starts. DFT relaxed 4 of the proposed structures.", "known_errors": ["Against 9 binding energies of H, O and small molecules on Ru, Rh and Ir, derived from measurements, the mean absolute error was 0.33 eV (29% of the mean size) in rev-vdW-DF2, 0.49 (43%) in r²SCAN+rVV10, 0.33 (29%) in optB88-vdW and 0.29 (25%) in RPBE. In rev-vdW-DF2, all of them were too strong. RPBE's error is mostly that of NH₃ and two alkanes, which it binds too weakly or not at all. In rev-vdW-DF2, 7 differences between them of over 0.2 eV (0.61 on average) were 25% off, and 100% had the right sign. So rev-vdW-DF2 missed our pass mark (0.2 eV and 25%, with differences under 50% off and 85% right in sign). Trends between faces are barely tested. No measured case had a halogen, a precursor or a large ligand, or was on Mo or a compound.", "A random 75 early fragments were searched again, about three times as hard and from another seed. In rev-vdW-DF2 that found a state over 0.1 eV lower (3% of a mean formation energy) in 6 of them, by at most 0.8 eV. The larger ones among them had had about 50 to 65 starts on PET-MAD, where later ones have 112."], "formation_energy_eV": {"reaction": "4 CH4(g) + NH3(g) → (CH3)3CNH* + 4.5 H2(g)", "rev-vdW-DF2": 1.26, "r²SCAN+rVV10": 1.57, "optB88-vdW": 1.15, "RPBE": 2.79, "range": "1.64 eV, 97% of their mean size (0.42 eV without RPBE)", "signs": "agree"}, "in_rev-vdW-DF2": {"bonded": "N to 2 Al", "bonds_to_the_slab_Å": {"N14–Al(s)": [2.01, 2.01]}, "own_bonds_Å": {"C1–C5": 1.53, "C5–C6": 1.52, "C5–C10": 1.53, "C5–N14": 1.51}, "bader_charge_e": -0.92, "bader_charges_e": {"C1": 0.02, "C5": 0.33, "C6": 0.01, "C10": 0.02, "N14": -1.54}, "work_function_eV": {"clean": 4.01, "with_it": 3.63}, "largest_move_of_a_slab_atom_Å": 0.12, "wavenumbers_cm-1": "41 62 64 159 204 205 235 284 290 361 366 451 530 532 748 847 878 904 917 937 1008 1021 1155 1174 1215 1318 1349 1350 1379 1422 1425 1427 1446 1453 1457 2924 2926 2931 2987 2992 2993 3001 3004 3010 3252", "poses_and_their_eV_above_it_on_the_structures_mesh": [["N to 2 Al", 0.0], ["N to 2 Al", 0.03]], "structure_Å": "C1 0.00 0.00 3.71; H2 0.00 -1.10 3.79; H3 0.92 0.31 3.19; H4 0.03 0.42 4.73; C5 -1.24 0.50 2.96; C6 -1.20 2.02 2.83; H7 -0.29 2.34 2.29; H8 -1.20 2.48 3.82; H9 -2.08 2.38 2.27; C10 -2.52 0.06 3.69; H11 -2.57 -1.04 3.76; H12 -2.54 0.48 4.70; H13 -3.41 0.42 3.15; N14 -1.24 -0.13 1.59; H15 -1.24 -1.15 1.73; Al(s) -2.60 0.03 0.12; Al(s) 0.12 0.02 0.12"}, "run_times": ["a search for a fragment's poses with the learned potential PET-MAD (99 atoms): 665 s on 16 vCPUs (AMD EPYC).", "relaxations with a learned potential, and not DFT (99 atoms): 34 s on one shared H100.", "rev-vdW-DF2 relaxation of a slab, 5 runs (84 to 99 atoms): 35 to 591 s each on 16 vCPUs (AMD EPYC, Intel Xeon).", "rev-vdW-DF2 single point on a slab, with a search for lower electronic states, 3 runs (84 to 99 atoms): 18 to 359 s each on 16 vCPUs (AMD EPYC, Intel Xeon).", "r²SCAN+rVV10 single point on a slab, with a search for lower electronic states, 2 runs (84 to 99 atoms): 126 to 268 s each on 16 vCPUs (AMD EPYC, Intel Xeon).", "optB88-vdW single point on a slab, with a search for lower electronic states, 2 runs (84 to 99 atoms): 29 to 57 s each on 16 vCPUs (AMD EPYC).", "RPBE single point on a slab, with a search for lower electronic states, 2 runs (84 to 99 atoms): 28 to 34 s each on 16 vCPUs (AMD EPYC).", "rev-vdW-DF2 force constants of an adsorbate by finite differences in the DFT code, 3 runs (99 atoms): 402 to 1,319 s each on 16 vCPUs (AMD EPYC, Intel Xeon)."]}